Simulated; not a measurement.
{"formula": "CaLa2PdO6", "space_group": "P2_1/c", "property": "Seebeck coefficient against doping and temperature", "of": {"carriers": "holes"}, "method": {"name": "Boltzmann equation at a constant relaxation time, on HSE06's bands with spin–orbit coupling, as our own script fitted them to its levels and r²SCAN's", "program": "The DFT code and BoltzTraP2 26.3.1", "known_error": "In our only tests with gaps over 1 eV in r²SCAN, on three oxides and TiCoSb, whose gaps reach 2.2 eV, it fell short of all 14 measured coefficients, typically by a third. Our checks add no k-points between the lines that a note describes, so a value can occasionally be off by several times what they show, above all where many bands cross near an edge, as in a supercell."}, "notes": ["Each mass is that of one parabolic band with as many holes and the same conductivity or Seebeck coefficient.", "The values without an axis are for grains of all orientations side by side. In so low a symmetry the axes are the conductivity's principal ones, which are found anew at each doping and temperature.", "While one sign of carrier conducts, the coefficient depends on how the relaxation time changes with energy, and not on its length. The second set of values has scattering in proportion to the density of states, which in doped crystals missed measurements by more, nearly always falling short, and sometimes had the wrong sign.", "Doping only moves the Fermi level in the static crystal's bands, which is crude at 10²¹ per cm³. Phonon drag and polarons are left out, and whether the crystal can be so doped or so heated isn't calculated.", "The remaining notes are on the crystal's structure and ground state.", "In our tests on compounds of Rh, Ir, Pd, Pt or Au with oxygen or a halogen, the gap in r²SCAN was typically 30 to 50% narrower than HSE06's, which may itself be too wide."], "caution": "Some of these results are doubtful; see the notes after them.", "values": {"net_doping_per_cm3": [1e+18, 1e+19, 1e+20, 1e+21], "seebeck_coefficient_microvolt_per_K": {"300 K": [729, 531, 333, 142], "600 K": [795, 596, 398, 202], "900 K": [833, 635, 436, 239]}, "seebeck_coefficient_with_scattering_by_density_of_states_microvolt_per_K": {"300 K": [688, 490, 292, 98], "600 K": [756, 558, 359, 164], "900 K": [800, 602, 403, 207]}, "seebeck_coefficient_by_axis_microvolt_per_K": {"best conducting": {"300 K": [734, 535, 337, 143], "600 K": [794, 596, 398, 200], "900 K": [829, 631, 432, 234]}, "second": {"300 K": [724, 526, 329, 146], "600 K": [798, 600, 401, 205], "900 K": [835, 637, 438, 241]}, "third": {"300 K": [728, 530, 331, 134], "600 K": [791, 593, 395, 200], "900 K": [836, 638, 440, 244]}}, "conductivity_over_relaxation_time_1e18_per_ohm_m_s": {"300 K": [0.0063, 0.063, 0.62, 5.8], "600 K": [0.0045, 0.045, 0.44, 4.1], "900 K": [0.0033, 0.033, 0.33, 3.0]}, "conductivity_over_relaxation_time_by_axis_1e18_per_ohm_m_s": {"best conducting": {"300 K": [0.0076, 0.076, 0.76, 7.2], "600 K": [0.0055, 0.055, 0.55, 5.0], "900 K": [0.004, 0.04, 0.4, 3.7]}, "second": {"300 K": [0.0065, 0.064, 0.64, 6.0], "600 K": [0.0046, 0.046, 0.46, 4.3], "900 K": [0.0034, 0.034, 0.34, 3.2]}, "third": {"300 K": [0.0047, 0.047, 0.47, 4.2], "600 K": [0.0033, 0.033, 0.32, 2.9], "900 K": [0.0024, 0.024, 0.24, 2.2]}}, "fermi_level_below_the_valence_band_top_eV": {"300 K": [-0.16, -0.1, -0.04, 0.04], "600 K": [-0.38, -0.26, -0.14, -0.01], "900 K": [-0.61, -0.44, -0.26, -0.07]}, "conductivity_mass_in_electron_masses": {"300 K": [4.5, 4.5, 4.5, 4.9], "600 K": [6.3, 6.3, 6.4, 6.9], "900 K": [8.6, 8.6, 8.7, 9.2]}, "seebeck_mass_in_electron_masses": {"300 K": [6.2, 6.2, 6.1, 5.6], "600 K": [5.2, 5.2, 5.1, 4.9], "900 K": [4.6, 4.6, 4.6, 4.5]}, "highest_power_factor_over_relaxation_time_1e10_W_per_m_K2_s": {"300 K": 12, "600 K": 17, "900 K": 17}, "doping_at_that_power_factor_per_cm3": {"300 K": 7e+20, "600 K": 1e+21, "900 K": 1e+21}, "seebeck_coefficient_at_that_power_factor_microvolt_per_K": {"300 K": 172, "600 K": 202, "900 K": 239}, "gap_of_these_bands_eV": 3.61}, "structure": {"cell": {"a": 5.681, "b": 5.91, "c": 9.891, "beta": 124.59}, "sites": [["Ca", "2a", 0, 0, 0], ["La", "4e", 0.2649, 0.0558, 0.749], ["Pd", "2d", 0.5, 0, 0.5], ["O", "4e", 0.1606, 0.0402, 0.267], ["O", "4e", 0.266, 0.6868, 0.0523], ["O", "4e", 0.379, 0.2171, 0.06]], "relaxed_in": "r²SCAN", "starting_structure": "a calculated one from the Alexandria database"}, "ground_state": {"method": "r²SCAN", "program": "dft", "energy_above_hull_meV_per_atom": 0, "magnetic_order": "none"}, "notes_on_the_results": {"notes": ["The bands are r²SCAN's, corrected by a fit to HSE06's own levels at 38 k-points. Near the edges the fit misses a point that is left out of it by about 7 meV, on average.", "The bands have a gap of 3.61 eV, against a gap of 2.25 eV in r²SCAN with spin–orbit coupling. HSE06 places f bands only roughly, so these results would be unreliable if the narrow f bands of La lay near a band edge, which this calculation doesn't tell.", "Within 0.3 eV of their top, the valence bands have maxima at the zone-boundary point k = (0.5, 0.5, −0.5) (one valley), at the zone-boundary point k = (0.5, 0, 0) (one valley, 0.04 eV lower), at the zone-boundary point k = (0.5, 0.5, −0.5) (one valley, 0.08 eV lower) and at a point near k = (0.44, 0.28, −0.74) (4 valleys, 0.23 eV lower). Here k is in the reciprocal axes of the conventional cell. Valleys with a barrier of under 15 meV between them count as one. Where two bands cross, the interpolation can make the crossing look like a valley.", "The sums count the calculated bands' states within 1.2 eV of the band edges, with BoltzTraP2's limit on the Fermi function's argument (fd._FD_XMAX) set to 60. For the second set, our script finds the mean squared velocity at each energy in bins of 0.005 meV, on up to eight randomly shifted k-meshes.", "BoltzTraP2 interpolated the bands from 696 k-points that symmetry leaves distinct, and misses further points near the edges by about 1 meV. The crystal's lattice planes lie up to 8.1 Å apart, so each k-point near a band edge was put on a line of 12 across the zone, at right angles to those planes. As a check, the sums were repeated with lines of half as many, and with a Fourier series that is smoother from one line to the next, each time with other random shifts. That changes the given tables of Seebeck coefficients and conductivities by 2% or less, with a coefficient's size taken as at least 86 μV/K and at most 500.", "The highest power factor is sought among the dopings of 10¹⁷ to 10²¹ per cm³ that give the coefficient the carriers' own sign, and leave the Fermi level within 0.5 eV of the gap. At 600 and 900 K it is still rising at one of those limits."]}, "run_times": {"this_property": ["r²SCAN+SOC single point with band energies, 7 runs (20 atoms, 36 k-points): from 15 s (bands at 8 k-points) to 90 s (bands at 64 k-points) on 16 vCPUs, summing to 5.1 min.", "Gaussian-process model of a hybrid's correction to the bands, 3 runs: 2 to 3 s each on 4 vCPUs (Intel Xeon), summing to 7 s.", "HSE06+SOC single point with band energies, 3 runs (20 atoms, 18 k-points, light settings): from 77 s to 92 s (both of those: bands at 9 k-points) on 32 vCPUs, summing to 4.2 min.", "r²SCAN+SOC single point with band energies, 6 runs (20 atoms, 36 k-points): from 47 s (bands at 81 k-points) to 1.9 min (bands at 80 k-points) on 16 vCPUs (Intel Xeon), summing to 7.5 min.", "BoltzTraP2, band interpolation and Boltzmann transport, 3 runs (20 atoms, 19 bands): from 54 s to 60 s (both of those: 696 irreducible k-points) on 4 vCPUs (Intel Xeon), summing to 2.9 min.", "BoltzTraP2, band interpolation and search for valleys (20 atoms, 19 bands, 219 irreducible k-points): 7 s on 4 vCPUs (Intel Xeon).", "Together these used 5.8 vCPU-hours."]}}